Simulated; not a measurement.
{"step": "Mo(Cp)* + H* → Mo* + CpH*", "abbreviations": {"CpH": "cyclopentadiene, C5H6", "Cp": "cyclopentadienyl, C5H5"}, "face": "Mo(111)", "about": "Part of a network of reactions for the thermal atomic layer deposition of Mo on itself. The slab was cut from the crystal at rev-vdW-DF2's lattice (a = 3.149 Å), and is 9.7 Å thick, with its lowest 50% of atoms held. In rev-vdW-DF2 its surface energy is 8% above that of the lowest face that was tried, (110). In rev-vdW-DF2's tests of this slab with Cl, CO and an adatom, a finer k-mesh than the energies' moved an energy of adsorption by up to 0.03 eV (1.5%), a wider cell (where the site was the same) by 0.010 eV (0.6%), and more held layers by 0.06 eV (3.7%), where the percentages are of those energies' mean size.", "method": "Plane-wave PAW DFT in our DFT code. rev-vdW-DF2 made the structures and vibrations, from starts that learned potentials proposed, and r²SCAN+rVV10, optB88-vdW and RPBE are single points on those structures. optB88-vdW is close kin to rev-vdW-DF2, so their agreement shows little, and RPBE has no dispersion, so it binds large fragments too weakly. A star marks what is adsorbed. Each fragment is alone in its cell on a clean face, where a film that grows is crowded and rough. Energies are electronic, with no zero-point energy unless they say so. The slab is Mo84, with its lowest 42 atoms held, in a cell of 1.20 nm² by 27.5 Å, with a dipole correction. Its k-mesh is 2×2 shifted for structures and 3×3 shifted for energies, which are extrapolated from a Gaussian smearing of 0.2 eV. Each energy had a search for lower electronic states. rev-vdW-DF2's also tested for a magnet, and the other methods have spin only where it found one. Wavenumbers are with the slab held still, so by the reduced mass the stretch of a bond to one of its atoms is too low, by up to about half where that atom is much the lighter. Reactants and products are each at their lowest found, and apart, from runs that aren't among those timed here. Atoms count as bonded within 1.22 times the sum of their covalent radii plus 0.1 Å, and hollows of different stacking aren't told apart.", "search": "The learned potential PET-MAD began 64 scans, and refined the lowest. Another learned potential climbed from 32 copies of the lowest tops. DFT tried 3 of the lowest paths, and a lower one may exist. Moves between sites and conformers are taken to be faster than the step. One calculator jumped between all these structures, which is the likely cause of any warning on its trajectory's energy.", "known_errors": ["Against 15 barriers of small molecules on Ru, Rh, Ir and NiAl, derived from measurements (three are those of functionals that match molecular beams, one of them RPBE), the mean absolute error was 0.41 eV (46% of the mean size) in rev-vdW-DF2, 0.50 (55%) in r²SCAN+rVV10, 0.35 (39%) in optB88-vdW and 0.16 (18%) in RPBE. On average rev-vdW-DF2 put the 7 from the gas 0.56 eV (77%) too low, the 5 splittings on the surface 0.29 eV (31%) too low and the 3 recombinations 0.28 eV (22%) too high. In rev-vdW-DF2, 29 differences between them of over 0.2 eV (0.87 on average) were 58% off, and 86% had the right sign. So rev-vdW-DF2 missed our pass mark (0.2 eV and 25%, with differences under 50% off and 85% right in sign). RPBE met it. Trends between faces are barely tested. No measured case had a halogen, a precursor or a large ligand, or was on Mo or a silicide.", "In all 26 whole reactions that were checked against tabulated enthalpies (of metal halides, carbonyls and RuO₄), all four methods put the way from the gaseous precursor to the film too far uphill, by a mean 1.6 to 1.9 eV a molecule (47% to 57% of the mean size). Their spread doesn't show this error, and how it's shared among the steps is unknown.", "A random 162 steps were searched again on PET-MAD alone, about three times as hard and from another seed. In rev-vdW-DF2 its top was over 0.1 eV lower (about 14% of a typical barrier) in 24, and that much higher in 11. Only 10 of the lower ones were converged saddles that lead to the products, and those were at most 0.5 eV lower.", "As a test of the program alone, VASP made r²SCAN+rVV10 single points on the same structures for 1099 steps of smaller fragments without spin. Its barriers differed from our DFT code's by a mean 0.004 eV (0.6% of their mean size), and by at most 0.03."], "outcome": "On the lowest proposed path DFT couldn't converge this step's saddle, so the barrier is only an estimate, which may be too high or too low. The top is no stationary point: DFT relaxed it with its reacting coordinates held where PET-MAD's path was highest, and with springs on any other bond within the adsorbate that was about to part. ", "reaction_energy_eV": {"rev-vdW-DF2": 1.14, "r²SCAN+rVV10": 1.29, "optB88-vdW": 1.16, "RPBE": 1.51, "range": "0.37 eV, 29% of their mean size (0.15 eV without RPBE)", "signs": "agree"}, "in_rev-vdW-DF2": {"apart": {"Mo(Cp)*": "Mo to 7 Mo", "H*": "H to 2 Mo", "Mo*": "Mo to 7 Mo", "CpH*": "C to 1 Mo (×2); C to 2 Mo (×2)"}, "at_the_top": {"bonds_to_the_slab_Å": {"Mo1–Mo(s)": [2.41, 2.61, 2.66, 2.69, 2.98, 3.06, 3.07], "C2–Mo(s)": [2.3], "C4–Mo(s)": [2.37], "C6–Mo(s)": [2.39, 2.57], "C8–Mo(s)": [2.42, 2.53], "C10–Mo(s)": [2.35], "H12–Mo(s)": [1.94]}, "own_bonds_Å": {"C2–C4": 1.48, "C4–C6": 1.55, "C6–C8": 1.5, "C2–C10": 1.42, "C8–C10": 1.45, "C4–H12": 1.31}, "bader_charge_e": -1.04, "bader_charges_e": {"Mo1": -0.1, "C2": -0.18, "C4": -0.11, "C6": -0.3, "C8": -0.25, "C10": -0.13}, "work_function_eV": {"clean": 4.27, "with_it": 3.8}, "d_band_centre_of_the_bonded_atoms_when_clean_eV": -0.17, "largest_move_of_a_slab_atom_Å": 0.28, "wavenumbers_cm-1": "205i 53 109 119 128 160 203 235 306 320 426 626 654 720 742 756 832 839 863 899 960 965 999 1028 1091 1127 1167 1232 1302 1374 1428 2770 2841 2980 3053 3133"}}, "run_times": ["a search for a fragment's poses with the learned potential PET-MAD (95 atoms): 433 s on 16 vCPUs (Intel Xeon).", "a search for a step's saddles with the learned potential PET-MAD (96 atoms): 3,989 s on 16 vCPUs (AMD EPYC).", "rev-vdW-DF2 search for a saddle and its ends in our DFT code, with the learned potential PET-MAD choosing the steps (96 atoms): 13,672 s on 16 vCPUs (Intel Xeon).", "rev-vdW-DF2 relaxation of a slab in our DFT code (84 atoms): 71 s on 16 vCPUs (Intel Xeon).", "rev-vdW-DF2 single point on a slab in our DFT code, with a search for lower electronic states, 3 runs (84 to 96 atoms): 73 to 1,149 s each on 16 vCPUs (AMD EPYC, Intel Xeon).", "r²SCAN+rVV10 single point on a slab in our DFT code, with a search for lower electronic states, 2 runs (84 to 96 atoms): 220 to 601 s each on 16 vCPUs (AMD EPYC, Intel Xeon).", "optB88-vdW single point on a slab in our DFT code, with a search for lower electronic states, 2 runs (84 to 96 atoms): 70 to 98 s each on 16 vCPUs (AMD EPYC).", "RPBE single point on a slab in our DFT code, with a search for lower electronic states, 2 runs (84 to 96 atoms): 80 to 101 s each on 16 vCPUs (AMD EPYC, Intel Xeon).", "searches for saddles and their ends with a learned potential, and not DFT (96 atoms): 39 s on one shared H100.", "rev-vdW-DF2 force constants of an adsorbate by finite differences in our DFT code, 2 runs (96 atoms): 1,710 to 1,835 s each on 16 vCPUs (Intel Xeon)."]}